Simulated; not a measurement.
{"formula": "Zr3Zn3Al2", "space_group": "Cmcm", "property": "Bader charges", "method": {"name": "r²SCAN, with Bader's analysis of the density", "program": "our DFT code", "known_error": "In our tests on over 100 crystals, our DFT code's and VASP's mean charges of an element differed by 0.01 e in the median, and by about 0.3 e at most, in perchlorates, where our DFT code's match a calculation with all the electrons."}, "notes": ["Sites are numbered by element in the order of the structure's list, and are given only where an element's atoms differ by 0.05 e or more.", "A Bader charge is not an oxidation state: in a salt it's usually smaller, and in an alloy it also counts how the atoms share the space.", "Our own script averages the atoms' charges, and gives any maximum of the density on a bond between two like atoms of a non-metal or metalloid to those atoms.", "Electrons between the atoms, as in an electride, count as an atom's unless the density has a maximum there."], "values": {"mean_charges_e": {"Zr": 1.29, "Zn": -1.6, "Al": 0.46}, "charges_of_unlike_sites_e": {"Zn1": -1.7, "Zn2": -1.55}, "mean_basin_volumes_Å3": {"Zr": 16.8, "Zn": 21.6, "Al": 14.0}}, "structure": {"cell": {"a": 4.064, "b": 10.345, "c": 13.627}, "sites": [["Zr", "4c", 0, 0.1445, 0.25], ["Zr", "8f", 0, 0.4304, 0.121], ["Zn", "4c", 0, 0.8563, 0.25], ["Zn", "8f", 0, 0.1049, 0.0401], ["Al", "8f", 0, 0.283, 0.596]], "relaxed_in": "r²SCAN", "starting_structure": "a calculated one from the Alexandria database"}, "ground_state": {"method": "r²SCAN", "program": "our DFT code", "energy_above_hull_meV_per_atom": 52, "magnetic_order": "none"}, "run_times": {"this_property": ["Our DFT code, r²SCAN single point with Bader charges (16 atoms, 300 k-points): 22 s on 16 vCPUs (AMD EPYC)."]}}